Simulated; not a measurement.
{"formula": "TmCd", "space_group": "Pm-3m", "property": "relaxed structure and ground state", "method": {"name": "SCAN", "program": "VASP 6.6.1", "in_general": "The crystal is relaxed with density functional theory in VASP, a plane-wave PAW code, using SCAN, a meta-GGA functional, with spin. DFT starts from a learned potential's guess (PET-MAD or PET-OMat) where that lies near the starting structure, and from the starting structure too where the guess goes far. A few collinear magnetic orders are tried wherever a moment survives, and the relaxation keeps the starting symmetry unless such an order lowers it. All this is at 0 K, for perfectly ordered crystals, without zero-point energy, spin–orbit coupling, a Hubbard U or long-range dispersion forces. VASP gives the energies, forces and stresses, and our own optimiser moves the atoms and the cell, with the stress corrected for the finite cutoff.", "caveats": ["Holding 4f in the core can leave false steps in formation energy against La and Lu, which keep it in the valence. We haven't measured them in SCAN. A frozen 4f shell overstates the lanthanides' contraction. In our r²SCAN tests against measured cells, insulators' volumes were typically 2% too large with Pr or Nd and 1 to 2% too small with Dy to Tm, against 0.5% too large with Y, La or Lu.", "Our PAW files hold the 4f electrons of Tm in the core, as those of a trivalent ion, so its 4f moments and levels are left out unless a method treats that shell by name."]}, "notes": ["Tm is calculated as trivalent, with its 4f electrons held in the core, so their moment and levels are left out.", "Holding 4f in the core can leave false steps in formation energy against La and Lu, which keep it in the valence. We haven't measured them in SCAN. A frozen 4f shell overstates the lanthanides' contraction. In our r²SCAN tests against measured cells, insulators' volumes were typically 2% too large with Pr or Nd and 1 to 2% too small with Dy to Tm, against 0.5% too large with Y, La or Lu."], "values": {"volume_Å3_per_atom": 24.17, "density_g_per_cm3": 9.66, "formation_energy_eV_per_atom": -0.411, "band_gap_eV": 0.0, "magnetic_order_without_4f_moments": "none"}, "structure": {"cell": {"a": 3.643}, "sites": [["Tm", "1a", 0, 0, 0], ["Cd", "1b", 0.5, 0.5, 0.5]], "relaxed_in": "SCAN", "starting_structure": "a measured one from the Crystallography Open Database", "before_relaxation": {"space_group": "Pm-3m", "cell": {"a": 3.645}, "sites": [["Tm", "1a", 0, 0, 0], ["Cd", "1b", 0.5, 0.5, 0.5]]}}, "measured": ["Measured at an unlisted temperature: a = 3.645 Å (Dopovidi Akademii Nauk Ukrains'koi RSR, page 1025, 1966; COD 1524774). The relaxed volume is 0.2% smaller."], "notes_on_the_results": {"notes": ["Relaxed TmCd: space group Pm-3m, 2 atoms in the primitive cell, 24.17 Å³ per atom, 9.66 g/cm³", "Neighbours: Tm has 8 Cd at 3.15 Å and 6 Tm at 3.64 Å. Cd has 8 Tm at 3.15 Å and 6 Cd at 3.64 Å.", "Formation energy: −0.411 eV per atom, from hcp Tm (space group P6_3/mmc, with weak ferromagnetic 5d moments in SCAN) and hcp Cd (space group P6_3/mmc).", "Magnetism: no moments. No lower state came from starting with parallel spins. Tm's 4f moment is left out, since its 4f electrons are held in the core.", "Band gap (SCAN): none, so it is a metal. The density of states at the Fermi level, averaged over about 0.1 eV, is 0.64 per eV per atom."]}, "run_times": {"this_calculation": ["The learned potential PET-OMat, first guess at the structure, which DFT may not use (2 atoms): 10 s on 4 vCPUs (Intel Xeon).", "VASP, SCAN single point, 3 runs (2 atoms, light settings): from 23 s (864 k-points) to 40 s (864 k-points, spin-polarised) on 4 vCPUs (AMD EPYC), summing to 1.7 min.", "The learned potential PET-OMat, finite-difference Hessian to precondition DFT's relaxation, 2 runs (2 atoms): 10 to 12 s each on 4 vCPUs.", "VASP, SCAN relaxation, 2 runs (2 atoms, 3 steps): 2.2 min (11×11×11 k-mesh) and 3.6 min (2,916 k-points) on 4 vCPUs (AMD EPYC).", "VASP, SCAN single point with band energies (2 atoms, 11×11×11 k-mesh, bands at 91 k-points): 80 s on 4 vCPUs (AMD EPYC).", "Together these used 37 vCPU-minutes."]}}